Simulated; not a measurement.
{"formula": "C5H8N4OS", "space_group": "P2_1/c", "property": "electric field gradients and quadrupole couplings", "method": {"name": "r²SCAN+rVV10", "program": "dft", "known_error": "In our tests on 74 crystals, 83 quadrupole couplings of various elements lay typically 10% from the measured ones, and within 25% four times in five, though small ones can be far off."}, "notes": ["The gradients are for atoms at rest. Vzz is the tensor's principal value of largest size. A coupling is the size of eQVzz/h, for the isotope's tabulated quadrupole moment Q (Stone, IAEA, INDC(NDS)-0833, 2021). A site's number counts its element's sites in the structure's order.", "Our tests had no ²H, and no ¹⁴N in a molecule. Where water or a CH₃, NH₃ or NH₄ group turns, a measured coupling is an average, and can be far smaller.", "The remaining notes are on the crystal's structure and ground state.", "In a crystal of molecules, the gap in r²SCAN+rVV10 was typically 35 to 45% narrower than by G₀W₀ in our tests."], "caution": "Some of these results are doubtful; see the notes after them.", "structure": {"cell": {"a": 4.956, "b": 18.639, "c": 7.928, "beta": 90.74}, "sites": [["C", "4e", 0.084, 0.1629, 0.3755], ["C", "4e", 0.0536, 0.6265, 0.4108], ["C", "4e", 0.0962, 0.6806, 0.2715], ["C", "4e", 0.2403, 0.0868, 0.5689], ["C", "4e", 0.2652, 0.2079, 0.4501], ["H", "4e", 0.0468, 0.7339, 0.3201], ["H", "4e", 0.0951, 0.5562, 0.673], ["H", "4e", 0.1679, 0.5183, 0.1237], ["H", "4e", 0.2305, 0.4947, 0.555], ["H", "4e", 0.3077, 0.2368, 0.9204], ["H", "4e", 0.308, 0.6807, 0.2336], ["H", "4e", 0.4226, 0.0257, 0.7476], ["H", "4e", 0.4653, 0.6102, 0.4398], ["O", "4e", 0.1737, 0.1121, 0.0346], ["N", "4e", 0.0702, 0.0948, 0.4416], ["N", "4e", 0.2649, 0.0276, 0.6636], ["N", "4e", 0.2633, 0.5447, 0.6048], ["N", "4e", 0.2753, 0.5943, 0.4711], ["S", "4e", 0.4306, 0.164, 0.614]], "relaxed_in": "r²SCAN+rVV10", "starting_structure": "a measured one from the Crystallography Open Database"}, "values": {"sites": {"C1": {"Vzz_1e21_V_per_m2": -1.61, "asymmetry": 0.6}, "C2": {"Vzz_1e21_V_per_m2": 3.53, "asymmetry": 0.45}, "C3": {"Vzz_1e21_V_per_m2": 0.97, "asymmetry": 0.99}, "C4": {"Vzz_1e21_V_per_m2": -1.81, "asymmetry": 0.57}, "C5": {"Vzz_1e21_V_per_m2": 2.15, "asymmetry": 0.65}, "H1": {"Vzz_1e21_V_per_m2": 2.7, "asymmetry": 0.03, "isotope": "2H", "quadrupole_coupling_size_MHz": 0.186, "highest_NQR_line_MHz": 0.141}, "H2": {"Vzz_1e21_V_per_m2": 3.28, "asymmetry": 0.17, "isotope": "2H", "quadrupole_coupling_size_MHz": 0.226, "highest_NQR_line_MHz": 0.18}, "H3": {"Vzz_1e21_V_per_m2": 2.81, "asymmetry": 0.21, "isotope": "2H", "quadrupole_coupling_size_MHz": 0.194, "highest_NQR_line_MHz": 0.156}, "H4": {"Vzz_1e21_V_per_m2": 3.13, "asymmetry": 0.16, "isotope": "2H", "quadrupole_coupling_size_MHz": 0.217, "highest_NQR_line_MHz": 0.171}, "H5": {"Vzz_1e21_V_per_m2": 2.93, "asymmetry": 0.11, "isotope": "2H", "quadrupole_coupling_size_MHz": 0.203, "highest_NQR_line_MHz": 0.157}, "H6": {"Vzz_1e21_V_per_m2": 2.63, "asymmetry": 0.04, "isotope": "2H", "quadrupole_coupling_size_MHz": 0.182, "highest_NQR_line_MHz": 0.138}, "H7": {"Vzz_1e21_V_per_m2": 3.04, "asymmetry": 0.2, "isotope": "2H", "quadrupole_coupling_size_MHz": 0.21, "highest_NQR_line_MHz": 0.168}, "H8": {"Vzz_1e21_V_per_m2": 2.98, "asymmetry": 0.22, "isotope": "2H", "quadrupole_coupling_size_MHz": 0.206, "highest_NQR_line_MHz": 0.166}, "O": {"Vzz_1e21_V_per_m2": -13.5, "asymmetry": 0.52, "isotope": "17O", "quadrupole_coupling_size_MHz": 8.37, "highest_NQR_line_MHz": 2.4}, "N1": {"Vzz_1e21_V_per_m2": -5.57, "asymmetry": 0.83, "Vzz_axis": "at 57° to its shortest bond (to C)", "isotope": "14N", "quadrupole_coupling_size_MHz": 2.75, "highest_NQR_line_MHz": 2.64}, "N2": {"Vzz_1e21_V_per_m2": -7.34, "asymmetry": 0.48, "Vzz_axis": "at 84° to the line to its nearest atom, an H", "isotope": "14N", "quadrupole_coupling_size_MHz": 3.63, "highest_NQR_line_MHz": 3.16}, "N3": {"Vzz_1e21_V_per_m2": -11.0, "asymmetry": 0.86, "Vzz_axis": "at 62° to the line to its nearest atom, an H", "isotope": "14N", "quadrupole_coupling_size_MHz": 5.44, "highest_NQR_line_MHz": 5.25}, "N4": {"Vzz_1e21_V_per_m2": -8.72, "asymmetry": 0.82, "Vzz_axis": "at 87° to the line to its nearest atom, an H", "isotope": "14N", "quadrupole_coupling_size_MHz": 4.31, "highest_NQR_line_MHz": 4.12}, "S": {"Vzz_1e21_V_per_m2": 17.4, "asymmetry": 0.84, "isotope": "33S", "quadrupole_coupling_size_MHz": 29.2, "highest_NQR_line_MHz": 16.2}}}, "ground_state": {"method": "r²SCAN+rVV10", "program": "dft", "energy_above_hull_meV_per_atom": 186, "magnetic_order": "none"}, "notes_on_the_results": {"notes": ["By Löwdin's projections, N2's p orbital along the axis of Vzz holds 1.66 electrons, and the two across it 1.29 each on average; N3's p orbital along the axis of Vzz holds 1.74 electrons, and the two across it 1.18 each on average; N4's p orbital along the axis of Vzz holds 1.60 electrons, and the two across it 1.18 each on average. These counts move charge from anions to cations, so they compare only between sites with like neighbours, and to about 0.03 electron. In our tests such counts followed large changes of a gradient, but not always those of about 10%.", "Where the asymmetry is near 1, Vzz's sign and axis say little.", "The remaining notes are on the crystal's structure and ground state.", "Its volume ends 6% smaller than in the measured structure from which it began. The calculation leaves out thermal and zero-point expansion."]}, "run_times": {"this_property": ["r²SCAN+rVV10 single point with electric field gradients (76 atoms, 64 k-points): 28 s on 16 vCPUs (AMD EPYC).", "r²SCAN+rVV10 single point (76 atoms, 64 k-points): 41 s on 16 vCPUs (AMD EPYC).", "Together these used 18 vCPU-minutes."]}}